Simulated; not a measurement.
{"material": "amorphous SiO₂/largely crystalline HfO₂ with an oxide layer of 75% Th and 25% Mo", "family": "dipole layers between amorphous silica and largely crystalline hafnia", "design": {"dopant": "Mo", "codopant": "Th", "share": 75}, "added_cations_1e14_per_cm2": {"Mo": 1.81, "Th": 5.44}, "method": "Learned potentials made this structure. NEP89 quenched the two films, and PET-MAD relaxed them, and then, with every mass set to 25 u, melted the middle of the stack at 5000 K, held it at 3200 K for 4.5 ps, cooled it to 1400 K in 9 ps and then to 100 K, and relaxed it. r²SCAN at 500 eV (PAW, Γ point, dipole correction) then relaxed it for up to 12 steps, towards 0.12 eV/Å. Atoms tagged 0 stayed where the potentials put them, and those tagged 2 moved as one body. The undoped stacks' and crystalline oxides' values were calculated beforehand in the DFT code, with the same PAW files. A threshold shift is the vacuum step of a blank, which is the same stack with a layer of HfO₂, less this stack's.", "check_against_measurements": "This method missed its check: for six elements, differences between mean shifts were 0.32 V off, where 0.25 was allowed and predicting no change gives 0.44. That supports a large change's direction, and not its size. The other quantities are unchecked. No measured shift was compared for Mo. No measured shift was compared for Th.", "limits": "There is no silicon channel, gate metal or fixed charge, and the layer was put at the interface by hand. The potentials have no explicit long-range electrostatics. PET-MAD's energies favour large dipoles more than r²SCAN's do, so it probably exaggerates differences between layers. The slab's free faces can set its gap. The melt's height is fixed by an assumed volume for each oxide, which the added thickness mostly repeats.", "note": "This is one small glass. Its step scatters from glass to glass by 0.6 to 1.2 V, depending on the layer, so only the mean of many is a prediction. A state's shares are as the DFT code divides it among the atoms, and another division would give other shares.", "zero_of_the_shifts": "The blank only adds HfO₂ to HfO₂, which should shift nothing, yet its vacuum step lies 0.26 ± 0.05 V from that of the stack with no layer, for an unknown cause. So the zero of these shifts is unsure by about that much, and those from the blank were mostly more negative than the measured ones.", "threshold_shift_of_all_cells_V": {"mean": -0.302, "standard_error": 0.068, "cells": 125, "mean_from_the_stack_with_no_layer": -0.033}, "r2SCAN": {"vacuum_step_hafnia_less_silica_eV": -1.997, "slab_gap_eV": 2.994, "highest_filled_state_shares": {"O": 0.94, "Si": 0.02, "Hf": 0.01, "Mo": 0.0, "Th": 0.03}, "lowest_empty_state_shares": {"O": 0.41, "Si": 0.01, "Hf": 0.01, "Mo": 0.55, "Th": 0.03}, "threshold_shift_V": 0.175, "largest_force_left_eV_per_angstrom": 0.058, "dopants": {"Mo": {"effective_coordination_number": 4.01, "oxygen_bond_angstrom": 1.779, "share_of_its_oxygens_on_Si": 0.12, "share_of_its_oxygens_on_Hf": 0.25}, "Th": {"effective_coordination_number": 5.73, "oxygen_bond_angstrom": 2.331, "share_of_its_oxygens_on_Si": 0.27, "share_of_its_oxygens_on_Hf": 0.61}}, "Si_O_Si_bridges": 42, "oxygens_on_one_Si": 12, "O_O_bonds": 0}, "structure_from_the_learned_potentials": {"cell_angstrom": [10.5, 10.5, 30.0], "elements": "O O Si O O O O O O Si Si Si Si O O Si O Si O O O Si Si O O Si O O Si O O O O Si O Si Si O O Si O O O O O O O O Si O O O Si O O O O Si Si Si Si O Si Si O O O O O Si O O Hf O O Hf O Hf Hf O O O Hf Hf O O Hf O Hf O Hf O O O Hf O Hf O O O O O Hf O O O O O O O O O O O O O O O O Hf O O Hf Hf O O O Hf O O Hf Hf O O O Hf O O Hf Hf O Hf Hf Hf Mo O O O Th Th O O Th O O Mo O O O O O O O O Th O Th O O Th", "tags": "11001001010010001110111011101010100111100110100101100101011000010011101021212121212121112222221211111221222211121111211111121122221122221221212211111111111111111111111111", "positions_angstrom": [[1.384, 8.795, 14.669], [4.491, 5.742, 12.198], [0.344, 5.976, 6.193], [9.718, 9.804, 5.382], [2.979, 2.122, 8.736], [4.152, 6.838, 7.88], [7.251, 0.693, 5.266], [9.651, 5.07, 11.21], [0.529, 8.757, 7.5], [5.682, 9.349, 10.758], [0.458, 9.596, 8.872], [3.5, 6.407, 6.453], [3.304, 4.558, 15.76], [6.832, 5.11, 6.743], [0.654, 3.058, 7.925], [5.507, 4.121, 6.611], [6.792, 10.1, 9.787], [9.169, 8.93, 11.374], [8.002, 5.651, 9.13], [6.113, 8.684, 7.886], [2.406, 8.635, 12.237], [4.257, 2.977, 9.287], [8.331, 5.899, 10.687], [4.323, 5.068, 5.996], [10.314, 9.026, 12.548], [2.043, 7.968, 10.798], [3.282, 0.27, 15.994], [5.189, 3.599, 8.119], [1.337, 2.033, 8.998], [5.562, 2.706, 5.739], [6.966, 5.462, 11.432], [8.28, 10.356, 7.469], [5.965, 7.936, 11.477], [6.818, 10.139, 8.152], [4.544, 0.043, 5.35], [1.262, 9.422, 13.103], [3.311, 5.422, 11.142], [4.438, 8.908, 9.81], [9.712, 9.432, 9.92], [5.759, 1.071, 5.903], [3.595, 9.379, 7.5], [6.487, 6.719, 13.666], [5.236, 2.127, 10.276], [9.48, 6.137, 7.123], [1.549, 0.462, 13.242], [8.721, 3.647, 7.473], [3.735, 7.748, 5.491], [1.76, 9.094, 9.708], [0.486, 8.895, 5.866], [1.128, 2.302, 10.572], [8.587, 7.444, 11.098], [1.92, 6.02, 6.671], [4.563, 8.34, 8.304], [5.227, 10.45, 11.855], [1.916, 9.595, 5.421], [3.649, 4.22, 10.158], [0.292, 7.362, 5.297], [5.955, 6.479, 12.19], [5.2, 1.618, 11.826], [8.717, 0.44, 5.998], [3.476, 9.358, 5.872], [0.119, 4.393, 5.714], [10.071, 3.192, 6.708], [0.38, 5.848, 11.967], [9.642, 1.796, 5.996], [0.574, 0.648, 8.496], [3.067, 6.805, 10.358], [0.673, 7.12, 11.009], [3.842, 2.167, 12.452], [8.234, 5.179, 7.61], [8.022, 9.802, 12.108], [5.866, 0.78, 7.499], [6.568, 5.884, 23.207], [10.004, 1.803, 17.151], [4.82, 6.997, 22.916], [6.556, 7.158, 19.201], [6.567, 4.511, 24.68], [6.512, 1.745, 19.48], [1.321, 3.22, 24.308], [1.603, 7.85, 19.752], [3.07, 4.511, 24.678], [6.567, 0.409, 21.084], [8.32, 8.47, 24.303], [6.151, 7.08, 15.547], [1.322, 9.725, 22.721], [9.937, 8.456, 20.751], [8.217, 4.413, 20.526], [10.036, 5.625, 21.09], [3.068, 5.884, 23.205], [3.069, 9.761, 24.679], [10.069, 0.637, 23.203], [10.069, 4.513, 24.68], [3.07, 2.07, 24.734], [6.57, 7.32, 24.732], [1.24, 9.595, 20.593], [1.321, 4.475, 22.724], [10.054, 7.022, 19.294], [2.604, 3.88, 14.501], [4.82, 5.303, 15.641], [6.179, 9.897, 14.966], [2.612, 8.54, 17.342], [8.318, 4.475, 22.725], [8.32, 3.22, 24.307], [9.842, 3.148, 20.402], [10.07, 2.072, 24.732], [3.068, 7.32, 24.73], [4.82, 1.749, 22.917], [10.07, 7.323, 24.731], [8.32, 0.666, 19.098], [3.067, 5.141, 20.805], [8.284, 5.961, 19.172], [8.318, 9.725, 22.719], [0.95, 5.441, 19.0], [10.131, 0.466, 20.994], [1.224, 0.185, 18.873], [6.683, 8.429, 20.779], [8.319, 7.0, 22.916], [5.257, 5.423, 18.78], [6.53, 5.729, 21.047], [7.269, 0.309, 13.631], [8.224, 8.513, 18.776], [6.615, 3.142, 21.031], [10.279, 1.594, 19.17], [6.569, 0.634, 23.207], [3.066, 10.498, 21.02], [4.996, 0.175, 19.014], [10.069, 9.763, 24.673], [1.32, 8.47, 24.304], [4.819, 9.722, 22.722], [1.321, 1.752, 22.916], [8.318, 9.637, 20.538], [5.015, 4.402, 20.601], [4.82, 4.473, 22.722], [6.57, 2.07, 24.733], [6.57, 9.761, 24.678], [4.82, 8.468, 24.306], [10.405, 7.338, 17.364], [8.319, 1.751, 22.916], [3.069, 0.634, 23.208], [1.111, 4.286, 20.564], [1.319, 7.0, 22.915], [4.89, 9.531, 20.641], [10.068, 5.885, 23.208], [4.82, 3.219, 24.305], [9.397, 2.662, 15.621], [5.955, 8.012, 17.414], [1.852, 5.021, 11.876], [7.694, 3.083, 15.377], [2.967, 6.508, 18.55], [9.613, 6.543, 15.559], [0.016, 6.115, 13.498], [8.515, 0.65, 15.162], [7.36, 9.976, 16.852], [2.432, 5.679, 16.532], [7.574, 3.415, 18.774], [2.895, 9.075, 15.726], [9.948, 4.278, 16.12], [4.482, 7.811, 19.757], [6.243, 1.585, 17.378], [7.407, 5.696, 16.284], [6.472, 1.918, 12.786], [3.735, 3.321, 16.84], [10.235, 2.499, 14.096], [4.193, 8.104, 15.104], [3.262, 1.501, 18.178], [8.03, 8.118, 15.592], [6.183, 3.872, 16.966], [1.64, 2.693, 19.366], [4.65, 2.786, 19.422], [1.765, 2.612, 12.758]]}, "structure_after_r2SCAN": {"cell_angstrom": [10.5, 10.5, 30.0], "elements": "O O Si O O O O O O Si Si Si Si O O Si O Si O O O Si Si O O Si O O Si O O O O Si O Si Si O O Si O O O O O O O O Si O O O Si O O O O Si Si Si Si O Si Si O O O O O Si O O Hf O O Hf O Hf Hf O O O Hf Hf O O Hf O Hf O Hf O O O Hf O Hf O O O O O Hf O O O O O O O O O O O O O O O O Hf O O Hf Hf O O O Hf O O Hf Hf O O O Hf O O Hf Hf O Hf Hf Hf Mo O O O Th Th O O Th O O Mo O O O O O O O O Th O Th O O Th", "tags": "11001001010010001110111011101010100111100110100101100101011000010011101021212121212121112222221211111221222211121111211111121122221122221221212211111111111111111111111111", "positions_angstrom": [[1.319, 8.679, 14.65], [4.468, 5.687, 12.151], [0.344, 5.976, 6.193], [9.718, 9.804, 5.382], [2.983, 2.086, 8.686], [4.152, 6.838, 7.88], [7.251, 0.693, 5.266], [9.645, 4.998, 11.161], [0.529, 8.757, 7.5], [5.697, 9.3, 10.739], [0.458, 9.596, 8.872], [3.5, 6.407, 6.453], [3.184, 4.481, 15.683], [6.832, 5.11, 6.743], [0.654, 3.058, 7.925], [5.507, 4.121, 6.611], [6.79, 10.088, 9.782], [9.162, 8.87, 11.338], [7.982, 5.649, 9.119], [6.113, 8.684, 7.886], [2.391, 8.536, 12.234], [4.252, 2.936, 9.258], [8.324, 5.84, 10.676], [4.323, 5.068, 5.996], [10.306, 8.987, 12.502], [2.026, 7.914, 10.774], [3.183, 0.179, 15.944], [5.189, 3.599, 8.119], [1.349, 2.023, 8.968], [5.562, 2.706, 5.739], [6.965, 5.388, 11.422], [8.28, 10.356, 7.469], [5.97, 7.858, 11.401], [6.818, 10.139, 8.152], [4.544, 0.043, 5.35], [1.249, 9.33, 13.093], [3.283, 5.372, 11.101], [4.424, 8.908, 9.808], [9.693, 9.394, 9.891], [5.759, 1.071, 5.903], [3.595, 9.379, 7.5], [6.442, 6.666, 13.619], [5.218, 2.059, 10.234], [9.48, 6.137, 7.123], [1.574, 0.359, 13.252], [8.721, 3.647, 7.473], [3.735, 7.748, 5.491], [1.745, 9.081, 9.725], [0.486, 8.895, 5.866], [1.131, 2.285, 10.537], [8.591, 7.378, 11.101], [1.92, 6.02, 6.671], [4.563, 8.34, 8.304], [5.264, 10.39, 11.867], [1.916, 9.595, 5.421], [3.63, 4.165, 10.13], [0.292, 7.362, 5.297], [5.933, 6.414, 12.137], [5.177, 1.569, 11.786], [8.717, 0.44, 5.998], [3.476, 9.358, 5.872], [0.119, 4.393, 5.714], [10.071, 3.192, 6.708], [0.365, 5.787, 11.919], [9.642, 1.796, 5.996], [0.574, 0.648, 8.496], [3.046, 6.756, 10.313], [0.655, 7.065, 10.97], [3.807, 2.075, 12.408], [8.234, 5.179, 7.61], [7.998, 9.725, 12.065], [5.866, 0.78, 7.499], [6.366, 5.687, 23.128], [9.852, 1.63, 17.08], [4.617, 6.801, 22.837], [6.384, 7.01, 19.117], [6.365, 4.314, 24.6], [6.319, 1.586, 19.403], [1.119, 3.024, 24.228], [1.426, 7.697, 19.694], [2.868, 4.315, 24.599], [6.364, 0.245, 21.006], [8.117, 8.274, 24.224], [6.059, 6.956, 15.496], [1.12, 9.529, 22.642], [9.759, 8.298, 20.709], [8.031, 4.254, 20.442], [9.845, 5.455, 21.017], [2.866, 5.687, 23.126], [2.866, 9.564, 24.6], [9.867, 0.441, 23.124], [9.867, 4.317, 24.601], [2.867, 1.874, 24.655], [6.367, 7.124, 24.653], [1.052, 9.44, 20.514], [1.118, 4.278, 22.644], [9.873, 6.876, 19.24], [2.522, 3.81, 14.404], [4.701, 5.209, 15.575], [6.108, 9.818, 14.901], [2.547, 8.453, 17.321], [8.115, 4.279, 22.645], [8.117, 3.023, 24.228], [9.653, 2.99, 20.325], [9.867, 1.875, 24.652], [2.866, 7.123, 24.651], [4.617, 1.552, 22.838], [9.867, 7.126, 24.652], [8.132, 0.513, 19.026], [2.878, 4.98, 20.738], [8.105, 5.804, 19.107], [8.115, 9.528, 22.64], [0.781, 5.281, 18.927], [9.937, 0.304, 20.922], [1.037, 0.034, 18.804], [6.496, 8.277, 20.693], [8.116, 6.803, 22.837], [5.072, 5.275, 18.694], [6.337, 5.565, 20.973], [7.175, 0.227, 13.539], [8.089, 8.353, 18.73], [6.42, 2.982, 20.947], [10.094, 1.44, 19.092], [6.367, 0.438, 23.128], [2.873, 10.335, 20.962], [4.786, 0.038, 18.944], [9.866, 9.567, 24.594], [1.118, 8.274, 24.224], [4.617, 9.525, 22.643], [1.118, 1.555, 22.837], [8.138, 9.475, 20.463], [4.821, 4.247, 20.509], [4.618, 4.276, 22.642], [6.368, 1.874, 24.654], [6.368, 9.565, 24.599], [4.618, 8.271, 24.226], [10.291, 7.2, 17.333], [8.117, 1.554, 22.836], [2.867, 0.438, 23.128], [0.923, 4.12, 20.477], [1.117, 6.804, 22.836], [4.697, 9.373, 20.552], [9.866, 5.689, 23.128], [4.618, 3.022, 24.226], [9.292, 2.496, 15.521], [5.849, 7.897, 17.344], [1.831, 4.963, 11.833], [7.595, 2.942, 15.28], [2.773, 6.374, 18.456], [9.526, 6.372, 15.512], [-0.024, 6.039, 13.449], [8.442, 0.512, 15.072], [7.301, 9.856, 16.753], [2.275, 5.61, 16.406], [7.404, 3.26, 18.704], [2.826, 8.969, 15.695], [9.846, 4.108, 16.047], [4.312, 7.661, 19.653], [6.083, 1.444, 17.298], [7.295, 5.542, 16.226], [6.454, 1.89, 12.731], [3.572, 3.247, 16.773], [10.147, 2.358, 14.001], [4.128, 8.015, 15.063], [3.084, 1.366, 18.082], [7.951, 7.975, 15.565], [6.07, 3.729, 16.869], [1.45, 2.539, 19.279], [4.464, 2.641, 19.332], [1.718, 2.515, 12.709]]}, "run_times": ["melt and quench of 2 cells with the learned potential PET-MAD, 64 runs (170 atoms): 2,316 to 6,025 s each on 4 vCPUs (AMD EPYC, Intel Xeon).", "r²SCAN relaxation, 127 runs (170 atoms): 137 to 1,621 s each on 16 vCPUs (AMD EPYC, Intel Xeon).", "HSE06 single point, 4 runs (170 atoms): 528 to 2,302 s each on 16 vCPUs (AMD EPYC, Intel Xeon)."]}